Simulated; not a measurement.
{"formula": "Sr2Cu(BO3)2", "space_group": "P2_1/c", "property": "Raman spectrum", "method": {"name": "harmonic modes at Γ, from force constants by displacements in r²SCAN, and Raman tensors by perturbation theory in PBEsol, with Placzek's formula for a powder's areas at 532 nm and 300 K, off resonance", "program": "The DFT code, with our own scripts for the modes, their symmetries and their areas", "known_error": "In our tests on 11 magnets with a gap, ten of them with a U, half of 62 measured Raman lines were met within 1.2%, and nine in ten within 3.8%."}, "notes": ["Strongest means of largest area. Widths aren't calculated, and a narrow line may stand taller.", "At third order the DFT code takes a magnet only in a GGA without a U, whose gap is usually far too narrow, and the response may then be several times too large. So the lines' areas, the permittivity and any longitudinal frequency are unsettled, and nothing that rests on them counts as a value.", "Only a few kinds of bond are examined in naming a mode's motion, so it may also stretch others.", "Scattering by magnons is left out.", "The remaining notes are on the crystal's structure and ground state.", "r²SCAN can choose the wrong magnetic order, or give one to a crystal that really has none."], "caution": "Some of these results are doubtful; see the notes after them.", "values": {"lines_allowed_by_symmetry": 30, "strongest_line_cm-1": null, "strongest_line_percent_of_area": null, "strongest_line_efficiency_1e-9_per_cm_per_sr": null, "total_efficiency_1e-9_per_cm_per_sr": null, "lines": [{"frequency_cm-1": 77, "symmetry": "Ag", "area_percent_of_strongest": null, "kinetic_energy_and_motion": "Sr 46%, O 45%"}, {"frequency_cm-1": 120, "symmetry": "Bg", "area_percent_of_strongest": null, "kinetic_energy_and_motion": "Sr 75%, O 20%"}, {"frequency_cm-1": 122, "symmetry": "Ag", "area_percent_of_strongest": null, "kinetic_energy_and_motion": "Sr 95%"}, {"frequency_cm-1": 133, "symmetry": "Bg", "area_percent_of_strongest": null, "kinetic_energy_and_motion": "Sr 87%"}, {"frequency_cm-1": 151, "symmetry": "Ag", "area_percent_of_strongest": null, "kinetic_energy_and_motion": "Sr 71%, O 24%"}, {"frequency_cm-1": 159, "symmetry": "Bg", "area_percent_of_strongest": null, "kinetic_energy_and_motion": "Sr 78%, O 18%"}, {"frequency_cm-1": 162, "symmetry": "Ag", "area_percent_of_strongest": null, "kinetic_energy_and_motion": "Sr 46%, O 45%"}, {"frequency_cm-1": 165, "symmetry": "Bg", "area_percent_of_strongest": null, "kinetic_energy_and_motion": "O 62%, Sr 34%"}, {"frequency_cm-1": 190, "symmetry": "Ag", "area_percent_of_strongest": null, "kinetic_energy_and_motion": "O 64%, Sr 28%; shifts BO₃ groups"}, {"frequency_cm-1": 213, "symmetry": "Bg", "area_percent_of_strongest": null, "kinetic_energy_and_motion": "O 74%, Sr 20%"}, {"frequency_cm-1": 234, "symmetry": "Ag", "area_percent_of_strongest": null, "kinetic_energy_and_motion": "O 92%; turns BO₃ groups"}, {"frequency_cm-1": 253, "symmetry": "Ag", "area_percent_of_strongest": null, "kinetic_energy_and_motion": "O 88%; turns BO₃ groups"}, {"frequency_cm-1": 254, "symmetry": "Bg", "area_percent_of_strongest": null, "kinetic_energy_and_motion": "O 85%"}, {"frequency_cm-1": 293, "symmetry": "Ag", "area_percent_of_strongest": null, "kinetic_energy_and_motion": "O 86%; shifts BO₃ groups"}, {"frequency_cm-1": 295, "symmetry": "Bg", "area_percent_of_strongest": null, "kinetic_energy_and_motion": "O 99%; turns BO₃ groups"}, {"frequency_cm-1": 339, "symmetry": "Bg", "area_percent_of_strongest": null, "kinetic_energy_and_motion": "O 84%, B 16%; shifts BO₃ groups"}, {"frequency_cm-1": 395, "symmetry": "Bg", "area_percent_of_strongest": null, "kinetic_energy_and_motion": "O 81%, B 19%; shifts BO₃ groups"}, {"frequency_cm-1": 419, "symmetry": "Ag", "area_percent_of_strongest": null, "kinetic_energy_and_motion": "O 96%; turns BO₃ groups"}, {"frequency_cm-1": 576, "symmetry": "Ag", "area_percent_of_strongest": null, "kinetic_energy_and_motion": "O 89%; bends BO₃ groups"}, {"frequency_cm-1": 603, "symmetry": "Bg", "area_percent_of_strongest": null, "kinetic_energy_and_motion": "O 90%; bends BO₃ groups"}, {"frequency_cm-1": 608, "symmetry": "Bg", "area_percent_of_strongest": null, "kinetic_energy_and_motion": "O 94%; bends BO₃ groups"}, {"frequency_cm-1": 615, "symmetry": "Ag", "area_percent_of_strongest": null, "kinetic_energy_and_motion": "O 92%; bends BO₃ groups"}, {"frequency_cm-1": 703, "symmetry": "Ag", "area_percent_of_strongest": null, "kinetic_energy_and_motion": "B 76%, O 24%; bends BO₃ groups"}, {"frequency_cm-1": 766, "symmetry": "Bg", "area_percent_of_strongest": null, "kinetic_energy_and_motion": "B 74%, O 26%; bends BO₃ groups"}, {"frequency_cm-1": 902, "symmetry": "Bg", "area_percent_of_strongest": null, "kinetic_energy_and_motion": "O 99%; stretches B–O symmetrically"}, {"frequency_cm-1": 926, "symmetry": "Ag", "area_percent_of_strongest": null, "kinetic_energy_and_motion": "O 100%; stretches B–O symmetrically"}, {"frequency_cm-1": 1169, "symmetry": "Ag", "area_percent_of_strongest": null, "kinetic_energy_and_motion": "B 74%, O 26%; stretches B–O antisymmetrically"}, {"frequency_cm-1": 1279, "symmetry": "Bg", "area_percent_of_strongest": null, "kinetic_energy_and_motion": "B 72%, O 28%; stretches B–O antisymmetrically"}, {"frequency_cm-1": 1320, "symmetry": "Ag", "area_percent_of_strongest": null, "kinetic_energy_and_motion": "B 74%, O 26%; stretches B–O antisymmetrically"}, {"frequency_cm-1": 1320, "symmetry": "Bg", "area_percent_of_strongest": null, "kinetic_energy_and_motion": "B 72%, O 28%; stretches B–O antisymmetrically"}], "optical_modes_by_where_symmetry_allows_them": {"Raman": "15Ag + 15Bg", "infrared": "17Au + 16Bu"}, "mean_electronic_permittivity_in_PBEsol": null}, "structure": {"cell": {"a": 5.727, "b": 8.822, "c": 6.011, "beta": 116.65}, "sites": [["Sr", "4e", 0.3287, 0.1047, 0.6614], ["Cu", "2a", 0, 0, 0], ["B", "4e", 0.1971, 0.7481, 0.3396], ["O", "4e", 0.0353, 0.1864, 0.1853], ["O", "4e", 0.2058, 0.5941, 0.8186], ["O", "4e", 0.4116, 0.6632, 0.3846]], "relaxed_in": "r²SCAN", "starting_structure": "a measured one from the Crystallography Open Database"}, "ground_state": {"method": "r²SCAN", "program": "dft", "energy_above_hull_meV_per_atom": 0, "magnetic_order": "ferromagnetic", "kind_of_order_is_decided_in_this_method": false}, "notes_on_the_results": {"notes": ["By the unsettled areas, the line of largest area, at 615 cm⁻¹ and of symmetry Ag, has an efficiency of 221 × 10⁻⁹ per cm and steradian, and 19% of the area of all the lines. Together, they have 1191 × 10⁻⁹ per cm and steradian.", "The line at 419 cm⁻¹ is 95% as strong as the strongest, so a small error could make them change places.", "In the vibration at 615 cm⁻¹, with the largest move of an atom taken as 0.1 Å, the first-order changes of length include +0.04 to +0.08 Å for Cu–O (1.93 to 1.95 Å long) and −0.09 to +0.01 Å for Sr–O (2.51 to 2.69 Å long, and changing most at 2.54).", "For the three strongest lines by the unsettled areas, the sites with at least 15% of the kinetic energy are: O1 (53%), O3 (23%) and O2 (15%) in the Ag line at 615 cm⁻¹; O2 (71%) and O1 (18%) in the Ag line at 419 cm⁻¹; B (72%) and O1 (17%) in the Bg line at 1279 cm⁻¹. An element's sites are numbered in the structure's order.", "With a least direct gap of only 1.61 eV in PBEsol, the Raman strengths are rough, and in our test a gap of 1.2 eV gave ZnO the wrong strongest line. They grow fast as a gap narrows, so any error in the gap shows in them, and a laser of 2.33 eV that is near the real gap, or above it, gives other strengths, by resonance.", "A separate calculation of its harmonic spectrum, by frozen waves, found no imaginary mode at its own wavevectors.", "The remaining notes are on the crystal's structure and ground state.", "The magnetic order is undecided, since the lowest states are too close to rank with confidence.", "The gap depends on the order: in r²SCAN and on the same k-points, another state, with opposed spins and no net moment, has a gap that is 0.13 eV wider.", "Without a U, the gap in r²SCAN of a compound with moments on an open d shell can be several times too narrow."]}, "run_times": {"this_property": ["r²SCAN finite-difference Γ-point phonons with their ground state (22 atoms, 60 k-points, spin-polarised): 15 min on 16 vCPUs (AMD EPYC).", "PBEsol single point (22 atoms, 40 k-points, spin-polarised): 15 s on 4 vCPUs (AMD EPYC).", "PBEsol single point (22 atoms, 144 k-points, spin-polarised): 15 s on 16 vCPUs (AMD EPYC).", "PBEsol DFPT Raman tensors and χ⁽²⁾ with their ground state (22 atoms, 48 k-points, 144-point k-mesh for the field's response in a reduced basis, spin-polarised): 35 min on 16 vCPUs (AMD EPYC).", "PBEsol single point with band energies, 3 runs (22 atoms, 144 k-points, spin-polarised): from 18 s (bands at 20 k-points) to 35 s (bands at 175 k-points) on 16 vCPUs (AMD EPYC), summing to 72 s.", "Together these used 14 vCPU-hours."]}}